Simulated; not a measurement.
{"formula": "Ga4SnS7", "space_group": "Pc", "property": "relaxed structure and ground state", "method": {"name": "rVV10", "program": "VASP 6.6.1", "in_general": "The crystal is relaxed with density functional theory in VASP, a plane-wave PAW code, using rVV10, a nonlocal van der Waals functional, with spin. DFT starts from a learned potential's guess (PET-MAD or PET-OMat) where that lies near the starting structure, and from the starting structure too where the guess goes far. A few collinear magnetic orders are tried wherever a moment survives, and the relaxation keeps the starting symmetry unless such an order lowers it. All this is at 0 K, for perfectly ordered crystals, without zero-point energy, spin–orbit coupling or a Hubbard U. VASP gives the energies, forces and stresses, and our own optimiser moves the atoms and the cell, with the stress corrected for the finite cutoff."}, "values": {"volume_Å3_per_atom": 23.8, "density_g_per_cm3": 3.62, "formation_energy_eV_per_atom": -0.681, "band_gap_eV": 2.1, "least_direct_gap_eV": 2.27, "magnetic_order": "none"}, "structure": {"cell": {"a": 7.369, "b": 6.43, "c": 12.59, "beta": 106.78}, "sites": [["Ga", "2a", 0, 0.0634, 0], ["Ga", "2a", 0.2536, 0.4233, 0.5097], ["Ga", "2a", 0.3762, 0.248, 0.2442], ["Ga", "2a", 0.5074, 0.0754, 0.0016], ["Sn", "2a", 0.848, 0.383, 0.1996], ["S", "2a", 0.0932, 0.0681, 0.1939], ["S", "2a", 0.215, 0.2446, 0.9251], ["S", "2a", 0.3816, 0.4134, 0.6956], ["S", "2a", 0.4878, 0.2661, 0.4398], ["S", "2a", 0.6107, 0.0597, 0.1951], ["S", "2a", 0.7324, 0.2684, 0.9539], ["S", "2a", 0.9602, 0.2751, 0.4394]], "relaxed_in": "rVV10", "starting_structure": "a measured one from the Crystallography Open Database", "before_relaxation": {"space_group": "Pc", "cell": {"a": 7.269, "b": 6.361, "c": 12.408, "beta": 106.56}, "sites": [["Ga", "2a", 0, 0.0627, 0], ["Ga", "2a", 0.2514, 0.4225, 0.5097], ["Ga", "2a", 0.3738, 0.2488, 0.2437], ["Ga", "2a", 0.5075, 0.0757, 0.0021], ["Sn", "2a", 0.8498, 0.3801, 0.1976], ["S", "2a", 0.0915, 0.0692, 0.1931], ["S", "2a", 0.2169, 0.2449, 0.9285], ["S", "2a", 0.368, 0.4135, 0.6951], ["S", "2a", 0.4828, 0.2634, 0.4391], ["S", "2a", 0.6094, 0.0647, 0.1948], ["S", "2a", 0.7327, 0.2652, 0.9536], ["S", "2a", 0.9613, 0.2716, 0.4375]]}}, "measured": ["Measured at an unlisted temperature: a = 7.269 Å, b = 6.361 Å, c = 12.408 Å and β = 106.56° (Luo et al., Chemistry of Materials, 2014; COD 4001920). The relaxed volume is 3.9% larger. In the measured cell, the relaxed fractional coordinates put every atom within 0.09 Å of its measured place."], "notes_on_the_results": {"notes": ["Relaxed Ga₄SnS₇: space group Pc, 24 atoms in the primitive cell, 23.80 Å³ per atom, 3.62 g/cm³", "Neighbours: Ga1, Ga2, Ga3 and Ga4 have 4 S at 2.26 to 2.38 Å [GaS₄ tetrahedron, angles 102 to 120°]. Sn has 4 S at 2.71 to 3.05 Å [SnS₄, all to one side, with angles of 78 to 153°]. S1, S5 and S7 have 2 Ga at 2.29 to 2.34 Å (102 to 105° apart) and 1 Sn at 2.71 to 2.97 Å. S2 and S4 have 3 Ga at 2.32 to 2.38 Å. S3 has 2 Ga at 2.26 Å (103° apart). S6 has 2 Ga at 2.29 and 2.30 Å (105° apart) and 1 Sn at 3.05 Å. The shortest Ga–Ga distance is 3.53 Å and Ga–Sn 3.58 Å.", "Formation energy: −0.681 eV per atom, from α-Ga (space group Cmce), grey Sn (space group Fd-3m) and orthorhombic S₈ (space group Fddd).", "Magnetism: no moments survive from a start with parallel spins.", "Band gap (rVV10): 2.10 eV, indirect, from the zone-boundary point k = (0.5, 0, 0) to Γ. The least direct gap is 2.27 eV, at Γ. Here k is in the reciprocal axes of the conventional cell."]}, "run_times": {"this_calculation": ["The learned potential PET-MAD, first guess at the structure, which DFT may not use (24 atoms): 11 s on 4 vCPUs (AMD EPYC).", "VASP, rVV10 single point, 2 runs (24 atoms): 1.8 min (36 k-points) and 2.0 min (12 k-points, spin-polarised, light settings) on 32 vCPUs (AMD EPYC).", "The learned potential PET-OMat, finite-difference Hessian to precondition DFT's relaxation (24 atoms): 16 s on 4 vCPUs (AMD EPYC).", "VASP, rVV10 relaxation (24 atoms, 12 k-points, 4 steps): 3.1 min on 32 vCPUs (AMD EPYC).", "VASP, rVV10 single point with band energies (24 atoms, 18 k-points, bands at 90 k-points): 8.2 min on 32 vCPUs (AMD EPYC).", "Together these used 8.1 vCPU-hours."]}}